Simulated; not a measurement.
{"material": "Nb3Te4", "space_group": "P6_3/m (176)", "method": "Plane-wave PAW DFT in our DFT code, on a perfect, fully ordered crystal, which may really be disordered, or stable only at another pressure or temperature. The main method, r²SCAN, relaxed it at 0 K within its space group, and searched its primitive cell for a lower electronic or magnetic state. Its Fermi surface is in r²SCAN, PBEsol, LAK (the meta-GGA of Lebeda, Aschebrock and Kümmel), HSE06 and r²SCAN with spin–orbit coupling, all from that structure and any moments, with no further search. Spin–orbit coupling is left out unless it's named. The interpolated bands were cut into sheets at a row of energies, for a thermal mean at 295 K, and Chambers's formula was summed over the electrons' semiclassical orbits on them, without magnetic breakdown. Except in any section on phonons, the scattering isn't calculated. Every state is assumed to have either the same mean free path λ or the same relaxation time, whose size then cancels from the weak-field Hall coefficient. The Hall tensors for assumed scattering in r²SCAN, PBEsol, LAK, HSE06 and r²SCAN with spin–orbit coupling, at 295 and 0 K, and any bands' parts of them, come instead from further runs, in which our own code summed the weak-field limit of Chambers's formula over the sheets' triangles, with no orbits. Those sheets were cut at the usual accuracy. In LAK that sum took a denser row of energies, since its terms change sharply with energy.", "definitions": "The Hall tensor R is that of E = (R B) × J, and is negative for electrons. Its mean is a third of its trace. The Hall density is 1/|eR|, from that mean, and counts the carriers only for a single round pocket. ρλ is the resistivity times an equal path, and its mean is that of the mean conductivity. The Hall mobility is the size of the mean R over the mean resistivity, so in an anisotropic metal it mixes directions. It's left out where the anisotropy is extreme, or puts it above the mobility for every choice of axes. The ballistic conductance is per area of the named plane. x lies along a, y in the plane of a and b, and z at right angles to both.", "tests": "Our tests, as shares of a Hall tensor's largest component (or of 0.5e-10 m³/C, if that is more), for assumed scattering: in the main method, finer meshes and sheets moved about 4,000 metals' tensors at 0 K by a median 0.3%, about one in 100 by over 10%, and the worst by 56%. Our own sum over the triangles stands in for the orbits where the usual sheets failed, where ρλ differs over tenfold between directions, or where the tensors at 0 and 295 K lie very far apart. In PBEsol, VASP with BoltzTraP2 repeated 131 cells of up to 8 atoms within a median 2.5% for equal paths and 5% for equal times, though a tenth were over about 20% off, and the worst 73%. The finer settings moved the mean transverse magnetoresistance at 100 T nm by a median 0.3% of itself and up to 20%, where it's over 0.001%. HSE06's k-mesh is twice as coarse as the others', and neither it nor the phonons' meshes were tested.", "lab_check": "Our Hall coefficients missed their lab check, which was fixed beforehand for equal paths. In 15 nonmagnetic compounds at room temperature, two of them silicides and none an aluminide, the main method's differed from the measured ones by a median 59%, with one sign wrong, and 5 of 14 elements' signs were wrong too. For equal times the compounds' differed by 57%, with no sign wrong. With the phonons' own scattering they differed by 39%, with no sign wrong, in the 14 that gave a value. Most of the measurements are of films or were read off figures, and three doubtful ones were left out. Other studies of three of our worst misses, which we looked for only afterwards, differ from those used by up to tenfold and lie nearer to ours, so these figures may overstate our errors up to twofold.", "series": ["The Nb–Te system: Hall coefficients", "Crystals in P6_3/m with 6 Nb and 2+6 X in the primitive cell: Hall coefficients"], "doubts": ["Dispersion may matter to its structure, and was left out, so any weakly bound layers or chains may lie too far apart.", "Some of these results are doubtful; see the notes after them."], "with_the_phonons'_scattering": "Its phonons weren't calculated, so its stability is unchecked too.", "Hall_coefficient_at_295_K_for_assumed_scattering_1e-10_m3_C": {"r²SCAN": {"equal_mean_free_paths": {"field along a": 5.12, "field along c": 139.0, "mean": 49.7}, "equal_relaxation_times": {"field along a": -7.98, "field along c": 107.0, "mean": 30.2}}, "PBEsol": {"equal_mean_free_paths": {"field along a": -0.822, "field along c": 112.0, "mean": 36.8}, "equal_relaxation_times": {"field along a": -8.95, "field along c": 97.4, "mean": 26.5}}, "LAK": {"equal_mean_free_paths": {"field along a": 1.68, "field along c": 27.4, "mean": 10.3}, "equal_relaxation_times": {"field along a": -9.97, "field along c": 6.28, "mean": -4.56}}, "HSE06": {"equal_mean_free_paths": {"field along a": 9.78, "field along c": -234.0, "mean": -71.6}, "equal_relaxation_times": {"field along a": -10.8, "field along c": -94.3, "mean": -38.6}}, "r²SCAN with spin–orbit coupling": {"equal_mean_free_paths": {"field along a": 6.17, "field along c": 128.0, "mean": 46.8}, "equal_relaxation_times": {"field along a": -5.26, "field along c": 116.0, "mean": 35.2}}}, "its_mean_for_equal_paths": {"sign": "The methods disagree on its sign.", "range_across_methods_1e-10_m3_C": 121.0, "as_percent_of_their_mean_size": 280.0, "equal_times_give_the_opposite_sign_in": ["LAK"]}, "from_that_mean": {"r²SCAN": {"sign": "as of holes", "Hall_density_1e22_per_cm3": 0.126, "Hall_density_per_atom": 0.0333}, "PBEsol": {"sign": "as of holes", "Hall_density_1e22_per_cm3": 0.17, "Hall_density_per_atom": 0.045}, "HSE06": {"sign": "as of electrons", "Hall_density_1e22_per_cm3": 0.0871, "Hall_density_per_atom": 0.0231}, "r²SCAN with spin–orbit coupling": {"sign": "as of holes", "Hall_density_1e22_per_cm3": 0.133, "Hall_density_per_atom": 0.0353}}, "by_band_in_r²SCAN_for_equal_paths": {"about": "The bands near the Fermi level, upwards in energy, but for those with next to no part. Two that a screw axis sticks together on a face of the zone count as one.", "bands": [{"percent_of_the_conductivity": 0.0, "part_of_the_mean_Hall_coefficient_1e-10_m3_C": 0.006}, {"percent_of_the_conductivity": 57.3, "part_of_the_mean_Hall_coefficient_1e-10_m3_C": 68.8}, {"percent_of_the_conductivity": 42.7, "part_of_the_mean_Hall_coefficient_1e-10_m3_C": -19.1}]}, "magnetoresistance": {"about": "The rise of the resistivity in a field, in % and to no finer than 0.001, for equal paths. It depends only on the field times the path. A mean is over fields and currents along x, y and z. These values have no lab check.", "transverse_mean": {"r²SCAN": {"100 T nm": 1.4, "1000 T nm": 57.0}, "PBEsol": {"100 T nm": 1.2, "1000 T nm": 42.0}, "LAK": {"100 T nm": 2.0, "1000 T nm": 83.0}, "HSE06": {"100 T nm": 2.1, "1000 T nm": 88.0}, "r²SCAN with spin–orbit coupling": {"100 T nm": 1.3, "1000 T nm": 57.0}}, "longitudinal_mean": {"r²SCAN": {"100 T nm": 0.69, "1000 T nm": 18.0}, "PBEsol": {"100 T nm": 0.6, "1000 T nm": 19.0}, "LAK": {"100 T nm": 1.0, "1000 T nm": 26.0}, "HSE06": {"100 T nm": 1.3, "1000 T nm": 44.0}, "r²SCAN with spin–orbit coupling": {"100 T nm": 0.57, "1000 T nm": 16.0}}, "in_r²SCAN_at_100_T_nm": {"field along x": {"current along x": 1.0, "current along y": 3.2, "current along z": 0.22}, "field along y": {"current along x": 3.2, "current along y": 1.0, "current along z": 0.22}, "field along z": {"current along x": 0.85, "current along y": 0.85, "current along z": 0.003}}}, "Fermi_surface": {"r²SCAN": {"rho_lambda_1e-16_ohm_m2": {"along a": 390.0, "along c": 17.2, "mean": 47.5}, "mean_speed_1e5_m_s": 2.64, "ballistic_conductance_1e15_S_m2": {"(0001)": 0.301, "(10-10)": 0.0423, "(11-20)": 0.0419, "(10-11)": 0.28}}, "PBEsol": {"rho_lambda_1e-16_ohm_m2": {"along a": 228.0, "along c": 18.0, "mean": 46.7}, "mean_speed_1e5_m_s": 2.24, "ballistic_conductance_1e15_S_m2": {"(0001)": 0.295, "(10-10)": 0.06, "(11-20)": 0.0587, "(10-11)": 0.275}}, "LAK": {"rho_lambda_1e-16_ohm_m2": {"along a": 435.0, "along c": 17.3, "mean": 48.2}, "mean_speed_1e5_m_s": 2.79, "ballistic_conductance_1e15_S_m2": {"(0001)": 0.298, "(10-10)": 0.0409, "(11-20)": 0.0406, "(10-11)": 0.277}}, "HSE06": {"rho_lambda_1e-16_ohm_m2": {"along a": 503.0, "along c": 17.8, "mean": 49.9}, "mean_speed_1e5_m_s": 3.29, "ballistic_conductance_1e15_S_m2": {"(0001)": 0.289, "(10-10)": 0.0377, "(11-20)": 0.038, "(10-11)": 0.269}}, "r²SCAN with spin–orbit coupling": {"rho_lambda_1e-16_ohm_m2": {"along a": 400.0, "along c": 17.6, "mean": 48.6}, "mean_speed_1e5_m_s": 2.55, "ballistic_conductance_1e15_S_m2": {"(0001)": 0.294, "(10-10)": 0.0413, "(11-20)": 0.0409, "(10-11)": 0.274}}}, "at_0_K": {"Hall_coefficient_1e-10_m3_C": {"r²SCAN": {"equal_mean_free_paths": {"field along a": 15.8, "field along c": 201.0, "mean": 77.4}, "equal_relaxation_times": {"field along a": -8.6, "field along c": 140.0, "mean": 40.8}}, "PBEsol": {"equal_mean_free_paths": {"field along a": 10.9, "field along c": 119.0, "mean": 46.8}, "equal_relaxation_times": {"field along a": -8.04, "field along c": 108.0, "mean": 30.8}}, "LAK": {"equal_mean_free_paths": {"field along a": 15.3, "field along c": 154.0, "mean": 61.4}, "equal_relaxation_times": {"field along a": -12.4, "field along c": 17.3, "mean": -2.53}}, "HSE06": {"equal_mean_free_paths": {"field along a": 11.4, "field along c": -387.0, "mean": -121.0}, "equal_relaxation_times": {"field along a": -8.55, "field along c": -153.0, "mean": -56.8}}, "r²SCAN with spin–orbit coupling": {"equal_mean_free_paths": {"field along a": 15.4, "field along c": 198.0, "mean": 76.3}, "equal_relaxation_times": {"field along a": -6.22, "field along c": 154.0, "mean": 47.1}}}, "largest_change_of_a_component_with_finer_meshes_and_sheets_in_r²SCAN": {"equal_mean_free_paths": {"1e-10_m3_C": 0.72, "percent_of_the_largest_component": 0.4}, "equal_relaxation_times": {"1e-10_m3_C": 0.49, "percent_of_the_largest_component": 0.4}}}, "copper_calculated_likewise": {"Hall_coefficient_at_295_K_1e-10_m3_C": {"with_the_phonons'_scattering": {"r²SCAN": -0.399, "PBEsol": -0.389, "RPBE": -0.477}, "equal_mean_free_paths": {"r²SCAN": -0.357, "PBEsol": -0.358, "LAK": -0.35, "HSE06": -0.375}, "equal_relaxation_times": {"r²SCAN": -0.452, "PBEsol": -0.453, "LAK": -0.444, "HSE06": -0.472}}, "transverse_magnetoresistance_at_100_T_nm_percent": {"r²SCAN": 0.027, "PBEsol": 0.027, "LAK": 0.027, "HSE06": 0.028}}, "structure_in_r²SCAN": {"conventional_cell": {"lengths_A": [10.8138, 10.8138, 3.6614], "angles_deg": [90.0, 90.0, 120.0]}, "primitive_vectors_A": [[10.8138, 0.0, 0.0], [-5.4069, 9.365, 0.0], [0.0, 0.0, 3.6614]], "fractional_sites": [["Nb", 0.4887, 0.1011, 0.25], ["Nb", 0.8989, 0.3877, 0.25], ["Nb", 0.6123, 0.5113, 0.25], ["Nb", 0.5113, 0.8989, 0.75], ["Nb", 0.1011, 0.6123, 0.75], ["Nb", 0.3877, 0.4887, 0.75], ["Te", 0.3333, 0.6667, 0.25], ["Te", 0.6667, 0.3333, 0.75], ["Te", 0.3386, 0.2741, 0.25], ["Te", 0.7259, 0.0646, 0.25], ["Te", 0.9354, 0.6614, 0.25], ["Te", 0.6614, 0.7259, 0.75], ["Te", 0.2741, 0.9354, 0.75], ["Te", 0.0646, 0.3386, 0.75]]}, "notes_on_the_results": {"doubts": ["In HSE06 the program warned of a possible lower state, with a gap or unpaired spins, though true metals can get that warning too. None was searched for.", "For a field along at least one axis, the Hall coefficient's sign depends on the scattering.", "In r²SCAN its ρλ differs 23-fold between directions, so a polycrystal's Hall coefficient can lie far from this mean.", "In r²SCAN, LAK, HSE06 and r²SCAN with spin–orbit coupling it conducts so poorly in some direction that the Hall components with the current or the Hall voltage along it, and so their mean, may be numerically unsure."]}, "run_times": ["r²SCAN relaxation of the crystal, with a search for lower electronic states, in our DFT code (14 atoms): 321 s on 32 vCPUs (Intel Xeon).", "r²SCAN Fermi sheets at 295 K, with their orbits in a magnetic field, in our DFT code (14 atoms): 98 s on 16 vCPUs (Intel Xeon).", "r²SCAN Fermi sheets at 0 K, with their orbits in a magnetic field, in our DFT code, 2 runs (14 atoms): 19 to 75 s each on 16 vCPUs (AMD EPYC, Intel Xeon).", "PBEsol Fermi sheets at 295 K, with their orbits in a magnetic field, in our DFT code (14 atoms): 102 s on 16 vCPUs (Intel Xeon).", "PBEsol Fermi sheets at 0 K, with their orbits in a magnetic field, in our DFT code (14 atoms): 17 s on 16 vCPUs (AMD EPYC).", "LAK Fermi sheets at 295 K, with their orbits in a magnetic field, in our DFT code (14 atoms): 92 s on 16 vCPUs (Intel Xeon).", "LAK Fermi sheets at 0 K, with their orbits in a magnetic field, in our DFT code (14 atoms): 34 s on 16 vCPUs (AMD EPYC).", "HSE06 Fermi sheets at 295 K, with their orbits in a magnetic field, in our DFT code (14 atoms): 81 s on 16 vCPUs (AMD EPYC).", "HSE06 Fermi sheets at 0 K, with their orbits in a magnetic field, in our DFT code (14 atoms): 79 s on 16 vCPUs (Intel Xeon).", "r²SCAN with spin–orbit coupling Fermi sheets at 295 K, with their orbits in a magnetic field, in our DFT code (14 atoms): 100 s on 16 vCPUs (AMD EPYC).", "r²SCAN with spin–orbit coupling Fermi sheets at 0 K, with their orbits in a magnetic field, in our DFT code (14 atoms): 150 s on 16 vCPUs (AMD EPYC 9755).", "r²SCAN Fermi sheets at 295 K, for the sum over their triangles, in our DFT code (14 atoms): 121 s on 16 vCPUs (Intel Xeon).", "PBEsol Fermi sheets at 295 K, for the sum over their triangles, in our DFT code (14 atoms): 160 s on 16 vCPUs (Intel Xeon).", "LAK Fermi sheets at 295 K, for the sum over their triangles, in our DFT code, 2 runs (14 atoms): 122 to 552 s each on 16 vCPUs (AMD EPYC, Intel Xeon).", "HSE06 Fermi sheets at 295 K, for the sum over their triangles, in our DFT code (14 atoms): 362 s on 16 vCPUs (Intel Xeon).", "r²SCAN with spin–orbit coupling Fermi sheets at 295 K, for the sum over their triangles, in our DFT code (14 atoms): 244 s on 16 vCPUs (AMD EPYC).", "r²SCAN Fermi sheets at 0 K, for the sum over their triangles, in our DFT code (14 atoms): 110 s on 16 vCPUs (Intel Xeon)."]}